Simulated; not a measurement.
{"formula": "IrSi4P4", "space_group": "P1", "property": "optical response and colour of a metal", "method": {"name": "r²SCAN", "program": "dft", "known_error": "In our tests on 21 metals, its reflectance near 633 nm missed the measured one by 4 percentage points in the median, but by 19 to 28 in copper, TiN and AuAl₂, and in an earlier test by 38 in VN."}, "notes": ["The spectrum is that of independent particles, without local fields or spin–orbit coupling. The free electrons' damping isn't calculated, but taken as 0.1 eV. The transitions between bands are smeared by 0.1 eV, and their lifetimes, which would smooth peaks and dips, are left out.", "A reflectance is a flat surface's at normal incidence, and the colour is that of its mirror reflection in daylight. They and ε are means over polarisations. The film is free-standing and has that mean ε, and the sunlight is AM1.5G. The sphere is far smaller than the wavelength, and a value for a range is a mean over photon energy. The dip is the lowest clear local minimum from 390 to 750 nm, and its place is only rough.", "The lowest plasmon is taken as the first energy at which ε₁ rises through zero with an ε₂ under 2, or under 5 if that zero is sharp."], "structure": {"cell": {"a": 4.952, "b": 5.688, "c": 6.163, "alpha": 84.43, "beta": 68.28, "gamma": 70.84}, "sites": [["Ir", "1a", 0, 0, 0], ["Si", "1a", 0.2274, 0.3574, 0.4318], ["Si", "1a", 0.3523, 0.5962, 0.8905], ["Si", "1a", 0.6699, 0.776, 0.2339], ["Si", "1a", 0.8393, 0.979, 0.6896], ["P", "1a", 0.1638, 0.0229, 0.3217], ["P", "1a", 0.3381, 0.2366, 0.7597], ["P", "1a", 0.6213, 0.4185, 0.1278], ["P", "1a", 0.7628, 0.648, 0.5737]], "relaxed_in": "r²SCAN", "starting_structure": "a calculated one from the Alexandria database"}, "values": {"unscreened_plasma_energy_of_free_electrons_eV": 3.04, "least_unscreened_plasma_energy_over_polarisations_eV": 2.22, "polarisation_of_plasmon_and_onset": "in the direction in which the crystal conducts best", "lowest_plasmon_eV": null, "interband_onset_eV": null, "reflectance_percent": {"450 nm": 39, "550 nm": 28, "633 nm": 23, "650 nm": 22}, "permittivity_at_633_nm": {"ε1": 7.5, "ε2": 2.1}, "dip_in_reflectance": {"wavelength_nm": 700, "reflectance_percent": 21}, "interband_ε2": {"0.5 eV": 46, "0.75 eV": 19, "1 eV": 9.0, "1.25 eV": 5.9, "1.5 eV": 4.0, "2 eV": 1.8, "3 eV": 10, "5 eV": 19}, "colour_CIELAB": {"L*": 60, "a*": -1, "b*": -14, "C*": 15}, "sunlight_absorbed_by_an_opaque_piece_percent": 61, "daylight_through_a_10_nm_film_percent": 67, "width_of_hyperbolic_range_eV": 0.0, "absorption_of_a_small_sphere_in_water_um2_per_um3": {"400 to 700 nm": 3.1, "700 to 1350 nm": 12}, "mean_interband_ε2_from_800_to_2500_nm": 13}, "ground_state": {"method": "r²SCAN", "program": "dft", "energy_above_hull_meV_per_atom": 100, "magnetic_order": "none"}, "notes_on_the_results": {"notes": ["The free electrons' plasma energy is 3.04 eV (3.8 at 46° from b, 2.9 at 29° from a and 2.2 at 51° from b). The plasmon is given for light polarised in the direction in which the crystal conducts best. That polarisation's ε₁ first rises through zero at 1.63 eV, but with an ε₂ of 3.9 that is too damped to count as a plasmon. With such a loss a zero counts only if its width is under a fifth of its energy, and this one's width is 0.43 eV. That polarisation has no plasmon up to 19 eV.", "Up to 8 eV, the mean ε₂ of the transitions between bands has a local peak of 21 at 4.4 eV. For light polarised in the direction in which the crystal conducts best, the ε₂ of the transitions between bands is already over 1 at 0.3 eV, the lowest energy that is looked at, so no onset is given.", "At 633 nm, by axis, ε is 4.5 + 2.5i at 44° from b, 7.6 + 1.6i at 32° from c and 10 + 2.3i at 47° from b. Depending on the polarisation, the reflectance runs from 17 to 29%, a contrast of 12 points.", "Between 0.5 and 5 eV, a small sphere of it in water absorbs with its most prominent peak at 1.46 eV, where its cross-section for each volume is 16 μm² per μm³ and ε is −3.1 + 5.5i for the polarisation that absorbs most. By 5 eV that cross-section has risen further, to 27. The sphere's plasmon needs ε₁ near −3.5 and a small ε₂.", "From 0.98 eV to 1.63 eV, ε₁ is negative for one polarisation and positive for another, and that is the widest of several such stretches. But to count as hyperbolic it has to be larger in size than ε₂ in both, and no such range is 0.05 eV wide. Within that stretch it comes nearest at 1.24 eV, where ε is −8.3 + 8.4i at 47° from b and 5.5 + 5.4i at 43° from b."]}, "run_times": {"this_property": ["r²SCAN single point with independent-particle optics (9 atoms, 441 k-points, 79 bands, k·p interpolation between the k-points): 43 s on 16 vCPUs (AMD EPYC)."]}}